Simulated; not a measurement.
{"step": "CHOH* → COH* + H*", "face": "tetragonal MoSi₂(112)", "about": "Part of a network of reactions for the thermal atomic layer deposition of MoSi2 on itself. The slab was cut from the crystal at rev-vdW-DF2's lattice (a = 3.215, c = 7.867 Å), and is 8.3 Å thick, with its lowest 57% of atoms held and Si outermost. In rev-vdW-DF2 it had the lowest surface energy of 19 endings of 9 low-index faces that aren't polar, each in its smallest cell, at chemical potentials midway between those of the film's equilibria with its two neighbouring solids. In rev-vdW-DF2's tests of this slab with Cl, CO and an adatom, a finer k-mesh than the energies' moved an energy of adsorption by up to 0.02 eV (1.8%), a wider cell (where the site was the same) by 0.03 eV (2.3%), and more held layers by 0.09 eV (7.4%), where the percentages are of those energies' mean size. Its outer atoms shift off their symmetric places, in patterns that lie within 0.02 eV a cell of one another. The film is taken to be this form of the crystal, though it may grow in another, or be amorphous.", "method": "Plane-wave PAW DFT in our DFT code. rev-vdW-DF2 made the structures and vibrations, from starts that learned potentials proposed, and r²SCAN+rVV10, optB88-vdW and RPBE are single points on those structures. optB88-vdW is close kin to rev-vdW-DF2, so their agreement shows little, and RPBE has no dispersion, so it binds large fragments too weakly. A star marks what is adsorbed. Each fragment is alone in its cell on a clean face, where a film that grows is crowded and rough. Energies are electronic, with no zero-point energy unless they say so. The slab is Mo24Si60, with its lowest 48 atoms held, in a cell of 1.24 nm² by 25 Å, with a dipole correction. Its k-mesh is 2×2 shifted for structures and 3×3 for energies, which are extrapolated from a Gaussian smearing of 0.2 eV. Each energy had a search for lower electronic states. rev-vdW-DF2's also tested for a magnet, and the other methods have spin only where it found one. Wavenumbers are with the slab held still, so by the reduced mass the stretch of a bond to one of its atoms is too low, by up to about half where that atom is much the lighter. Reactants and products are each at their lowest found, and apart, from runs that aren't among those timed here. Atoms count as bonded within 1.22 times the sum of their covalent radii plus 0.1 Å, and hollows of different stacking aren't told apart.", "search": "The learned potential PET-MAD began 18 scans and 40 guesses with the bonds half made, and refined the lowest, which it also tried at 24 other places. Another learned potential climbed from 32 copies of the lowest tops. DFT tried 4 of the lowest paths, and a lower one may exist. Moves between sites and conformers are taken to be faster than the step. One calculator jumped between all these structures, which is the likely cause of any warning on its trajectory's energy.", "known_errors": ["Against 15 barriers of small molecules on Ru, Rh, Ir and NiAl, derived from measurements (three are those of functionals that match molecular beams, one of them RPBE), the mean absolute error was 0.41 eV (46% of the mean size) in rev-vdW-DF2, 0.50 (55%) in r²SCAN+rVV10, 0.35 (39%) in optB88-vdW and 0.16 (18%) in RPBE. On average rev-vdW-DF2 put the 7 from the gas 0.56 eV (77%) too low, the 5 splittings on the surface 0.29 eV (31%) too low and the 3 recombinations 0.28 eV (22%) too high. In rev-vdW-DF2, 29 differences between them of over 0.2 eV (0.87 on average) were 58% off, and 86% had the right sign. So rev-vdW-DF2 missed our pass mark (0.2 eV and 25%, with differences under 50% off and 85% right in sign). RPBE met it. Trends between faces are barely tested. No measured case had a halogen, a precursor or a large ligand, or was on Mo or a silicide.", "A random 162 steps were searched again on PET-MAD alone, about three times as hard and from another seed. In rev-vdW-DF2 its top was over 0.1 eV lower (about 14% of a typical barrier) in 24, and that much higher in 11. Only 10 of the lower ones were converged saddles that lead to the products, and those were at most 0.5 eV lower.", "As a test of the program alone, VASP made r²SCAN+rVV10 single points on the same structures for 1099 steps of smaller fragments without spin. Its barriers differed from our DFT code's by a mean 0.004 eV (0.6% of their mean size), and by at most 0.03."], "outcome": "The top is a saddle that was converged on DFT's forces, with a negative curvature along its mode. DFT relaxations from its two sides gave the structures before and after it. Those could stop at 0.05 eV/Å, so either may be a shelf and no true minimum.", "top_above_the_reactants_eV": {"rev-vdW-DF2": 1.1, "r²SCAN+rVV10": 1.23, "optB88-vdW": 1.13, "RPBE": 1.15, "range": "0.13 eV, 11% of their mean size (0.13 eV without RPBE)"}, "reaction_energy_eV": {"rev-vdW-DF2": -0.01, "r²SCAN+rVV10": -0.03, "optB88-vdW": -0.04, "RPBE": 0.0, "range": "0.04 eV, of values near zero (0.03 eV without RPBE)", "signs": "too near zero to tell"}, "rates": {"about": "By transition-state theory, at kT/h over the highest in free energy of the top and the two sides, with no tunnelling, diffusion or count of equivalent paths. Where two fragments meet, a constant is per site, and is to be multiplied by both coverages. The adsorbate's atoms vibrate harmonically on a rigid slab, with imaginary modes and those under 50 cm⁻¹ raised to that, which understates the entropy of what is loosely bound.", "°C": [200, 300, 400], "forward": {"rev-vdW-DF2_zero_point_change_to_the_top_eV": -0.15, "rev-vdW-DF2_prefactor_over_the_top_at_300_°C_per_s": "1.0e+13", "log10_rate_constant_per_s": {"rev-vdW-DF2": [2.8, 4.7, 6.0], "r²SCAN+rVV10": [1.4, 3.5, 5.0], "optB88-vdW": [2.5, 4.4, 5.7], "RPBE": [2.3, 4.2, 5.6], "range": [1.4, 1.2, 1.0], "range_without_RPBE": [1.4, 1.2, 1.0]}}, "backward": {"rev-vdW-DF2_zero_point_change_to_the_top_eV": -0.05, "rev-vdW-DF2_prefactor_over_the_top_at_300_°C_per_s": "8.2e+12", "log10_rate_constant_per_s": {"rev-vdW-DF2": [1.6, 3.6, 5.1], "r²SCAN+rVV10": [0.0, 2.3, 3.9], "optB88-vdW": [0.9, 3.0, 4.5], "RPBE": [1.1, 3.2, 4.7], "range": [1.6, 1.3, 1.2], "range_without_RPBE": [1.6, 1.3, 1.2]}}}, "in_rev-vdW-DF2": {"apart": {"CHOH*": "C to 2 Si", "COH*": "C to 1 Mo and 2 Si", "H*": "H to 1 Si"}, "along_the_path": {"before": {"eV_against_the_top_on_the_structures_mesh": -1.09, "parting_C1–H2_Å": 1.1, "bonded": "C to 2 Si"}, "top": {"eV_against_the_top_on_the_structures_mesh": 0.0, "parting_C1–H2_Å": 1.62, "bonded": "C to 1 Mo and 2 Si; H to 1 Mo"}, "after": {"eV_against_the_top_on_the_structures_mesh": -0.42, "parting_C1–H2_Å": 2.58, "bonded": "C to 1 Mo and 2 Si; H to 1 Mo and 1 Si"}}, "at_the_top": {"bonds_to_the_slab_Å": {"C1–Si(s)": [1.88, 1.9], "C1–Mo(s)": [2.4], "H2–Mo(s)": [1.76]}, "own_bonds_Å": {"C1–O3": 1.4, "O3–H4": 0.98}, "bader_charge_e": -1.49, "bader_charges_e": {"C1": -0.89, "H2": -0.13, "O3": -1.03, "H4": 0.55}, "work_function_eV": {"clean": 4.58, "with_it": 4.57}, "d_band_centre_of_the_bonded_atoms_when_clean_eV": -0.28, "largest_move_of_a_slab_atom_Å": 0.51, "wavenumbers_cm-1": "779i 146 187 336 346 411 506 641 1025 1259 1787 3572", "structure_Å": "C1 0.00 0.00 0.73; H2 -1.58 -0.33 0.62; O3 -0.02 -0.33 2.08; H4 0.03 -1.30 2.18; Mo(s) -1.53 -0.11 -1.13; Si(s) 0.98 -1.05 -0.49; Si(s) -0.01 1.80 0.13"}}, "doubts": ["Some of these results are doubtful; see the notes after them."], "notes_on_the_results": {"doubts": ["CHOH* moves distant atoms of the slab by up to 0.43 Å, so its energy may include a change of the face itself."]}, "run_times": ["a search for a fragment's poses with the learned potential PET-MAD (88 atoms): 164 s on 16 vCPUs (AMD EPYC).", "a search for a step's saddles with the learned potential PET-MAD (88 atoms): 1,880 s on 16 vCPUs (AMD EPYC).", "rev-vdW-DF2 search for a saddle and its ends in our DFT code, with the learned potential PET-MAD choosing the steps, 2 runs (88 atoms): 642 to 970 s each on 16 vCPUs (AMD EPYC).", "rev-vdW-DF2 relaxation of a slab in our DFT code (84 atoms): 23 s on 16 vCPUs (AMD EPYC).", "rev-vdW-DF2 single point on a slab in our DFT code, with a search for lower electronic states, 3 runs (84 to 88 atoms): 16 to 324 s each on 16 vCPUs (AMD EPYC).", "r²SCAN+rVV10 single point on a slab in our DFT code, with a search for lower electronic states, 2 runs (84 to 88 atoms): 92 to 127 s each on 16 vCPUs (AMD EPYC).", "optB88-vdW single point on a slab in our DFT code, with a search for lower electronic states, 2 runs (84 to 88 atoms): 29 to 49 s each on 16 vCPUs (AMD EPYC).", "RPBE single point on a slab in our DFT code, with a search for lower electronic states, 2 runs (84 to 88 atoms): 41 to 46 s each on 16 vCPUs (AMD EPYC).", "searches for saddles and their ends with a learned potential, and not DFT (88 atoms): 26 s on one shared H100.", "rev-vdW-DF2 force constants of an adsorbate by finite differences in our DFT code (88 atoms): 407 s on 16 vCPUs (AMD EPYC)."]}